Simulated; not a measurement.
{"formula": "WPt6Au", "space_group": "P4/mmm", "property": "orbital make-up of the electronic states", "method": {"name": "r²SCAN, with Löwdin's projections of the states", "program": "our DFT code", "known_error": "In our tests on 61 crystals, our DFT code and VASP agreed within 0.05 eV on a centre and 1 point on a share nine times in ten, but another choice of orbitals often changes a share by 10 to 60% of itself, and typically moves a centre by 0.1 eV, or by 0.3 for an early metal's d and 0.7 for a metal's p."}, "notes": ["Our DFT code projects the states on free atoms' orbitals, made orthogonal by Löwdin's method, and our own script averages over energy, so counts and shares are approximate.", "A shell's centre is the mean energy of the middle 80% of its filled states, over all its element's atoms, and its marks are the means around their 10% and 90% points. Its count includes its share of the bonds, so a formally empty shell has one too.", "Energies are from the Fermi level, and states are counted down to −12 eV, or −17 for W 5d. A shell may have gaps between its marks, so its centre is a mean and needn't be a level. Weight in a distant band can pull a mark far out, and the centre too.", "Densities of states are of both spins, and are converged to about 5%, except beside narrow peaks and in dips. Those at the Fermi level are averaged over about 0.1 eV, so beside a steep edge they take in its tail.", "The rest of the states lies in shells that aren't named, such as most elements' outer s, or in no orbital, as between the atoms. Most metals' empty p shells aren't projected on, so their neighbours' counts and shares take in part of that weight.", "These states are calculated without spin–orbit coupling, which would split Au 5d, Pt 5d and W 5d."], "structure": {"cell": {"a": 3.977, "c": 7.857}, "sites": [["W", "1a", 0, 0, 0], ["Pt", "1c", 0.5, 0.5, 0], ["Pt", "1d", 0.5, 0.5, 0.5], ["Pt", "4i", 0, 0.5, 0.2367], ["Au", "1b", 0, 0, 0.5]], "relaxed_in": "r²SCAN", "starting_structure": "a calculated one from the Alexandria database"}, "values": {"filled_shells": {"W 5d": {"electrons_per_atom": 4.7, "centre_eV": -4.18, "lower_mark_eV": -7.0, "upper_mark_eV": -1.1}, "Pt 5d": {"electrons_per_atom": 8.9, "centre_eV": -3.68, "lower_mark_eV": -6.5, "upper_mark_eV": -1.0}, "Au 5d": {"electrons_per_atom": 9.7, "centre_eV": -4.3, "lower_mark_eV": -6.3, "upper_mark_eV": -1.6}}, "states_at_the_fermi_level_per_eV_per_atom": 0.63, "mean_states_per_eV_per_atom_in_ranges_from_the_fermi_level": {"−1.5 to 0 eV": 0.9, "−0.3 to 0 eV": 0.78, "0 to 0.3 eV": 0.56, "0 to 1.5 eV": 0.73}, "shares_at_the_fermi_level_percent": {"Pt 5d": 70, "W 5d": 14, "Au 5d": 6, "the rest": 10}, "states_at_the_fermi_level_per_eV_per_atom_of_its_element": {"W 5d": 0.72, "Pt 5d": 0.59, "Au 5d": 0.32}}, "ground_state": {"method": "r²SCAN", "program": "our DFT code", "energy_above_hull_meV_per_atom": 28, "magnetic_order": "none"}, "notes_on_the_results": {"notes": ["Within 1.5 eV of the Fermi level the density of states, per eV and atom and averaged over about 0.1 eV, is highest (1.18) at −1.40 eV. Within 1.5 eV of the Fermi level it is lowest (0.52) at +0.50 eV."]}, "run_times": {"this_property": ["Our DFT code, r²SCAN single point with density of states (8 atoms, 405 k-points, 2,601-point k-mesh for the density of states): 14 s on 16 vCPUs (AMD EPYC)."]}}